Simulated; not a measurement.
{"formula": "CuNiS4", "space_group": "C2/c", "property": "electric field gradients and quadrupole couplings", "method": {"name": "r²SCAN+rVV10", "program": "our DFT code", "known_error": "In our tests on 74 crystals, none a known magnet or with a U, 83 quadrupole couplings lay typically 10% from the measured ones, but small ones can be far off, and in four salts with nearly degenerate d orbitals Fe's Mössbauer splittings were mostly 1.6 to 3 times too large."}, "notes": ["The gradients are for atoms at rest. Vzz is the tensor's principal value of largest size. A coupling is the size of eQVzz/h, for the isotope's tabulated quadrupole moment Q (Stone, IAEA, INDC(NDS)-0833, 2021). A site's number counts its element's sites in the structure's order.", "The gradient at Ni is less sure than the known error says. In our repeats of gradients over 0.3 × 10²¹ V/m² that passed our other checks, our DFT code's and VASP's sizes differed by over a quarter at 17 of 48 sites of Ni and 12 of 44 of Ir, against 4% of all others.", "The gradients are those of the magnetic state, whose order, uneven filling of the orbitals or slight distortion can give a site a gradient or an asymmetry that the structure's symmetry forbids. Where it makes a site's atoms differ, the largest is given. An NQR line leaves out the hyperfine field of that order, which would split it."], "caution": "Some of these results are doubtful; see the notes after them.", "structure": {"cell": {"a": 12.149, "b": 7.216, "c": 5.404, "beta": 115.4}, "sites": [["Cu", "4e", 0, 0.267, 0.25], ["Ni", "4c", 0.25, 0.25, 0], ["S", "8f", 0.0684, 0.1799, 0.9465], ["S", "8f", 0.1956, 0.328, 0.5679]], "relaxed_in": "r²SCAN+rVV10", "starting_structure": "a calculated one from the Alexandria database"}, "values": {"sites": {"Cu": {"Vzz_1e21_V_per_m2": 1.91, "asymmetry": 0.9, "Vzz_axis": "along b", "isotope": "63Cu", "quadrupole_coupling_size_MHz": 10.2, "highest_NQR_line_MHz": 5.73}, "Ni": {"Vzz_1e21_V_per_m2": -12.4, "asymmetry": 0.19, "isotope": "61Ni", "quadrupole_coupling_size_MHz": 48.7, "highest_NQR_line_MHz": 24.5}, "S1": {"Vzz_1e21_V_per_m2": 19.4, "asymmetry": 0.5, "isotope": "33S", "quadrupole_coupling_size_MHz": 32.6, "highest_NQR_line_MHz": 17.0}, "S2": {"Vzz_1e21_V_per_m2": 19.4, "asymmetry": 0.53, "isotope": "33S", "quadrupole_coupling_size_MHz": 32.5, "highest_NQR_line_MHz": 17.0}}}, "ground_state": {"method": "r²SCAN+rVV10", "program": "our DFT code", "energy_above_hull_meV_per_atom": 151, "magnetic_order": "ferromagnetic", "kind_of_order_is_decided_in_this_method": false}, "notes_on_the_results": {"notes": ["By Löwdin's projections, Cu's d orbitals hold 9.64 electrons, and dxy + dx²−y² − (dxz + dyz)/2 − dz² is −0.22, with z along the axis of Vzz. These counts move charge from anions to cations, so they compare only between sites with like neighbours, and to about 0.03 electron. A positive imbalance makes Vzz more positive, but uneven p orbitals, which aren't counted, often outweigh it.", "At Ni, S1 and S2, a coarser mesh of k-points may change the gradient by up to a quarter, or by 0.04 × 10²¹ V/m² where it is small.", "Where the asymmetry is near 1, Vzz's sign and axis say little.", "The remaining notes are on the crystal's structure and ground state.", "The crystal's relaxation moved far from the starting structure.", "The magnetic order is undecided, since the lowest states are too close to rank with confidence. DFT often gives a metal weak moments that the real one lacks, so this one's may not be real."]}, "run_times": {"this_property": ["Our DFT code, r²SCAN+rVV10 single point with electric field gradients, 2 runs (12 atoms, spin-polarised): 72 s (432 k-points) and 83 s (864 k-points) on 16 vCPUs (AMD EPYC).", "Our DFT code, r²SCAN+rVV10 single point (12 atoms, 480 k-points, spin-polarised): 67 s on 16 vCPUs (AMD EPYC).", "Together these used 59 vCPU-minutes."]}}